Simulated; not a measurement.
{"formula": "AgHfGeO5", "space_group": "C2/c", "property": "magnetic ground state among collinear orders", "method": {"name": "r²SCAN", "program": "dft", "known_error": "On insulators without a U in our tests, it told rightly whether a magnet has a net moment or is an antiferromagnet in 124 of 135, missed measured ordered moments by 0.4 μB on average, and gave an order to 9 of 22 that really have none. Its competing phases and elements may have used any of our builds. Put on one zero, their energies agreed within 0.13 meV per atom in nine of ten, but about one magnetic run in fifty ended in another state."}, "notes": ["The moments are spins alone, and a site's is that within a sphere whose radius is about 0.4 of its atom's shortest bond.", "A label such as O1 counts that element's sites, in the structure's order.", "The values with spin–orbit coupling rest on a further run, with no atom moved and the spins started along c. All the others leave it out."], "caution": "Some of these results are doubtful; see the notes after them.", "values": {"magnetic_order": "antiferromagnetic", "kind_of_order_is_decided_in_this_method": true, "net_moment_μB_per_formula_unit": 0.0, "site_moments_μB": {"Ag": [0.43, -0.43], "O1": [0.21, -0.21], "O2": [0.09, -0.09]}, "with_spin_orbit": {"sizes_of_spin_moments_μB": {"Ag": 0.43, "O": {"from": 0.01, "to": 0.21}}}, "without_it_on_the_same_k_points": {"sizes_of_spin_moments_μB": {"Ag": 0.43, "O": {"from": 0.01, "to": 0.21}}}, "list_of_orders": [{"order": "the ground state's order (spins opposed in half of the Ag–Ag pairs at 4.12 Å and none at 5.06 Å)", "energy_meV_per_magnetic_atom": -5.3}, {"order": "spins opposed in all of the Ag–Ag pairs at 4.12 Å and all at 5.06 Å", "energy_meV_per_magnetic_atom": -4.9}, {"order": "spins opposed in none of the Ag–Ag pairs at 4.12 Å and all at 5.06 Å", "energy_meV_per_magnetic_atom": -4.4}, {"order": "spins opposed in none of the Ag–Ag pairs at 4.12 Å and half at 5.06 Å", "energy_meV_per_magnetic_atom": -2.9}, {"order": "parallel spins", "energy_meV_per_magnetic_atom": 0}]}, "structure": {"cell": {"a": 6.477, "b": 9.158, "c": 7.646, "beta": 113.1}, "sites": [["Ag", "4e", 0, 0.3193, 0.25], ["Hf", "4a", 0, 0, 0], ["Ge", "4e", 0, 0.6877, 0.25], ["O", "4e", 0, 0.0873, 0.25], ["O", "8f", 0.1389, 0.1931, 0.6484], ["O", "8f", 0.1788, 0.4238, 0.9279]], "relaxed_in": "r²SCAN", "starting_structure": "a calculated one from the Alexandria database"}, "ground_state": {"method": "r²SCAN", "program": "dft", "energy_above_hull_meV_per_atom": 91}, "notes_on_the_results": {"notes": ["By their coarse meshes of k-points, the list's energies can be several meV off.", "Spins are opposed in half of the Ag–Ag pairs at 4.12 Å and in none at 5.06 Å. The spins form (110) layers 1.8 to 3.2 Å apart, two up and two down.", "This is the lowest state found from 11 collinear starts. The list's distances and energies, per Ag, are from rougher runs with fewer k-points, on the structure relaxed from parallel spins. With the full k-points, and relaxed only where that promised a gain, this state lies 5.3 meV per Ag below parallel spins. Relaxing this order promised next to no gain, so its structure is the one to which the parallel start relaxed. The list leaves out further states, from −2.6 up.", "Without a U, the gap in r²SCAN of a compound with moments on an open d shell can be several times too narrow."]}}